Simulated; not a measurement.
{"formula": "Ni2Ga2Si", "space_group": "P-3m1", "property": "optical response and colour of a metal", "method": {"name": "r²SCAN", "program": "dft", "known_error": "In our tests on 21 metals, its reflectance near 633 nm missed the measured one by 4 percentage points in the median, but by 19 to 28 in copper, TiN and AuAl₂, and in an earlier test by 38 in VN."}, "notes": ["The spectrum is that of independent particles, without local fields or spin–orbit coupling. The free electrons' damping isn't calculated, but taken as 0.1 eV. The transitions between bands are smeared by 0.1 eV, and their lifetimes, which would smooth peaks and dips, are left out.", "A reflectance is a flat surface's at normal incidence, and the colour is that of its mirror reflection in daylight. They and ε are means over polarisations. The film is free-standing and has that mean ε, and the sunlight is AM1.5G. The sphere is far smaller than the wavelength, and a value for a range is a mean over photon energy.", "The lowest plasmon is taken as the first energy at which ε₁ rises through zero with an ε₂ under 2, or under 5 if that zero is sharp. The strongest peak of energy loss can lie far higher. Over 8 eV ε₁ often grazes zero, so the plasmon can be many eV wide, and another zero could have counted. Its energy hasn't been tested against measurement."], "structure": {"cell": {"a": 3.92, "c": 4.888}, "sites": [["Ni", "2d", "1/3", "2/3", 0.1392], ["Ga", "2d", "1/3", "2/3", 0.6381], ["Si", "1a", 0, 0, 0]], "relaxed_in": "r²SCAN", "starting_structure": "a calculated one from the Alexandria database"}, "values": {"unscreened_plasma_energy_of_free_electrons_eV": 5.56, "least_unscreened_plasma_energy_over_polarisations_eV": 4.43, "polarisation_of_plasmon_and_onset": "across c", "lowest_plasmon_eV": 17.34, "interband_onset_eV": null, "reflectance_percent": {"450 nm": 46, "550 nm": 49, "633 nm": 50, "650 nm": 50}, "permittivity_at_633_nm": {"ε1": 2.8, "ε2": 19}, "interband_ε2": {"0.5 eV": 14, "0.75 eV": 13, "1 eV": 21, "1.25 eV": 17, "1.5 eV": 17, "2 eV": 18, "3 eV": 15, "5 eV": 13}, "colour_CIELAB": {"L*": 75, "a*": 1, "b*": 3, "C*": 3}, "sunlight_absorbed_by_an_opaque_piece_percent": 45, "daylight_through_a_10_nm_film_percent": 26, "width_of_hyperbolic_range_eV": 0.0, "absorption_of_a_small_sphere_in_water_um2_per_um3": {"400 to 700 nm": 14, "700 to 1350 nm": 6.8}, "mean_interband_ε2_from_800_to_2500_nm": 16}, "ground_state": {"method": "r²SCAN", "program": "dft", "energy_above_hull_meV_per_atom": 22, "magnetic_order": "none"}, "notes_on_the_results": {"notes": ["The free electrons' plasma energy is 5.56 eV (6.0 across c and 4.4 along c). The plasmon is given for light polarised across c, where the crystal conducts best. That polarisation's ε₁ first rises through zero at 1.50 eV, but with an ε₂ of 15 that is too damped to count as a plasmon. The lowest zero that is sharp, or has little loss, is the plasmon at 17.34 eV.", "Up to 8 eV, the mean ε₂ of the transitions between bands has a local peak of 21 at 1.0 eV. For light polarised across c, the ε₂ of the transitions between bands is already over 1 at 0.3 eV, the lowest energy that is looked at, so no onset is given. A clear window, in which it stays under 1 just above the plasmon, is looked for only where the plasmon lies under 5 eV.", "The absorption of a small sphere of it in water has no strong, clear peak between 0.5 and 5 eV, but rises to 39 μm² per μm³ by 5 eV. The sphere's plasmon needs ε₁ near −3.5 and a small ε₂.", "From 0.72 eV to 1.50 eV, ε₁ is negative for one polarisation and positive for another, and that is the widest of several such stretches. But to count as hyperbolic it has to be larger in size than ε₂ in both, and no such range is 0.05 eV wide. Within that stretch it comes nearest at 1.33 eV, where ε is −5.0 + 16i across c and 7.1 + 23i along c."]}, "run_times": {"this_property": ["r²SCAN single point with independent-particle optics (5 atoms, 972 k-points, 66 bands, k·p interpolation between the k-points): 36 s on 4 vCPUs (AMD EPYC)."]}}